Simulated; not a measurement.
{"formula": "SrLa4ON4", "space_group": "I4/m", "property": "refractive index and optical absorption", "method": {"name": "r²SCAN by independent particles, moved to HSE06's gap, without excitons, local fields, phonons or spin–orbit coupling", "program": "dft", "known_error": "In our tests on 54 crystals with direct gaps over 1.2 eV, it missed the refractive index measured below the gap by 3% on average, while Abbe numbers were about a quarter too high, and absorption near the edge was often only half the measured."}, "notes": ["r²SCAN misplaces the f levels of La, so the transitions from or to them are unreliable.", "The onsets share the error of HSE06's gap. In our tests on 150 semiconductors to which it gave 1 to 4 eV, HSE06 missed the measured gap by 0.3 eV on average, and was up to about 1 eV too narrow in ionic ones.", "Coordinates of k are in the reciprocal axes of the conventional cell."], "caution": "Some of these results are doubtful; see the notes after them.", "values": {"refractive_index_at_long_wavelengths": 2.69, "electronic_permittivity": 7.23, "refractive_index_at_589_nm": 2.79, "refractive_index_at_589_nm_by_polarisation": {"across c": 2.74, "along c": 2.89}, "birefringence_at_long_wavelengths": 0.085, "birefringence_at_589_nm": 0.151, "abbe_number": null, "onset_of_direct_absorption_at_1_per_μm_eV": 1.39, "onset_above_band_gap_eV": 0.01, "onset_of_direct_absorption_at_10_per_μm_eV": 1.74, "direct_absorption_at_589_nm_per_μm": 15, "efficiency_of_an_ideal_solar_cell_0.5_μm_thick_by_direct_absorption_percent": 32.5}, "structure": {"cell": {"a": 8.378, "c": 5.26}, "sites": [["Sr", "2a", 0, 0, 0], ["La", "8h", 0.1967, 0.3998, 0], ["O", "2b", 0, 0, 0.5], ["N", "8h", 0.1035, 0.6848, 0]], "relaxed_in": "r²SCAN", "starting_structure": "a calculated one, made by putting other elements into a structure from the Materials Project or the Crystallography Open Database and relaxing it with the learned potential PET-OMat"}, "ground_state": {"method": "r²SCAN", "program": "dft", "energy_above_hull_meV_per_atom": 20, "magnetic_order": "none"}, "notes_on_the_results": {"notes": ["Every transition is moved up by 0.53 eV, which makes the least direct gap 1.38 eV, as in HSE06. That is also its band gap.", "The transition across r²SCAN's least direct gap, at the zone-boundary point k = (0.5, 0.5, 0), is weak: its Kane energy 2|p|²/m is 0.40 eV, as a mean over polarisations (0.60 across c and 0.00 along c). The first transition at that point whose mean Kane energy is 1 eV or more lies 2.58 eV higher.", "Some polarisation reaches 1 per μm at 1.38 eV, and at 1.58 eV all of them do, a spread of 0.20 eV. By axis, it is first reached at 1.38 eV across c and 1.58 eV along c.", "Up to 8 eV, the mean ε₂, smoothed, has peaks of 4.0 at 2.0 eV and 6.0 at 5.7 eV.", "Light of 589 nm lies above the direct gap, so the index there is the real part of a complex one, which we haven't tested and which can change fast with the wavelength. The mean index doesn't rise from 656 nm to 486, where it is 2.96 and 2.63, so it has no Abbe number.", "Sunlight (AM1.5G) offers 33.8 mA/cm² above the band gap of 1.38 eV, of which a film 500 nm thick on a mirror, with no reflection at its front, absorbs 32.7. With only the radiative loss of a perfect absorber with that gap, a film's efficiency would be 32.5%.", "Spin–orbit coupling, which is left out, narrows the band gap by 0.06 eV, and may move the onsets by as much.", "The remaining notes are on the crystal's structure and ground state.", "At its size, the gap in r²SCAN is typically 20 to 40% too narrow, by our tests, and can be under half the real one."]}, "run_times": {"this_property": ["HSE06 single point with band energies (10 atoms, 5×5×5 k-mesh, bands at 4 k-points): 32 s on 16 vCPUs (AMD EPYC).", "r²SCAN single point with independent-particle optics, 2 runs (10 atoms, 180 k-points): 20 s (1 k-point for the optics, 68 empty bands) and 7.0 min (90 empty bands) on 4 vCPUs (AMD EPYC).", "Together these used 38 vCPU-minutes."]}}